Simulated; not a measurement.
{"formula": "C13H12Br2N4OZn", "space_group": "P-1", "property": "band gap", "method": {"name": "HSE06, without phonons or spin–orbit coupling, but for the values that name the coupling", "program": "dft", "known_error": ""}, "notes": ["HSE06's band edges were sought on its k-mesh, at points where the ground state's bands lie at or near their edges, and where its own levels pointed to a narrower gap. So a place that symmetry doesn't fix is usually taken from those bands, and is only rough.", "Coordinates of k are in the reciprocal axes of the conventional cell."], "structure": {"cell": {"a": 7.401, "b": 7.628, "c": 14.748, "alpha": 93.75, "beta": 103.06, "gamma": 115.43}, "sites": [["Zn", "2i", 0.2011, 0.2106, 0.2611], ["C", "2i", 0.1516, 0.3541, 0.6258], ["C", "2i", 0.2353, 0.5446, 0.9803], ["C", "2i", 0.2727, 0.6412, 0.9058], ["C", "2i", 0.2995, 0.1175, 0.4696], ["C", "2i", 0.2937, 0.6057, 0.4797], ["C", "2i", 0.3561, 0.4948, 0.1438], ["C", "2i", 0.3651, 0.5149, 0.64], ["C", "2i", 0.3699, 0.7197, 0.4147], ["C", "2i", 0.3927, 0.6063, 0.0653], ["C", "2i", 0.382, 0.1435, 0.0033], ["C", "2i", 0.4231, 0.139, 0.56], ["C", "2i", 0.4133, 0.2338, 0.9267], ["C", "2i", 0.4278, 0.6359, 0.569], ["O", "2i", 0.1785, 0.3539, 0.1361], ["N", "2i", 0.3711, 0.2253, 0.4068], ["N", "2i", 0.461, 0.7931, 0.916], ["N", "2i", 0.4718, 0.4448, 0.784], ["N", "2i", 0.4866, 0.4449, 0.2832], ["H", "2i", 0.0687, 0.4061, 0.6645], ["H", "2i", 0.0865, 0.4179, 0.9714], ["H", "2i", 0.0627, 0.3054, 0.5515], ["H", "2i", 0.1605, 0.2306, 0.6565], ["H", "2i", 0.1583, 0.6038, 0.8381], ["H", "2i", 0.1359, 0.0111, 0.4462], ["H", "2i", 0.1342, 0.491, 0.4597], ["H", "2i", 0.2361, 0.0225, 0.0045], ["H", "2i", 0.2701, 0.6983, 0.3444], ["H", "2i", 0.2881, 0.1838, 0.8618], ["H", "2i", 0.3577, 0.0483, 0.6091], ["H", "2i", 0.4912, 0.8634, 0.8601], ["Br", "2i", 0.1152, 0.8235, 0.7069], ["Br", "2i", 0.1892, 0.9096, 0.1878]], "relaxed_in": "r²SCAN+rVV10", "starting_structure": "a measured one from the Crystallography Open Database"}, "values": {"band_gap_eV": 2.45, "gap_type": "indirect", "valence_top_at": "zone-boundary point k = (0.5, −0.5, 0)", "conduction_bottom_at": "near k = (0.22, 0.14, −0.48)", "least_direct_gap_eV": 2.51, "least_direct_gap_at": "near k = (0, 0.3, −0.17)", "band_gap_with_spin_orbit_eV": 2.45}, "ground_state": {"method": "r²SCAN+rVV10", "program": "dft", "energy_above_hull_meV_per_atom": 232, "band_gap_eV": 1.8, "magnetic_order": "none"}, "notes_on_the_results": {"notes": ["Spin–orbit coupling doesn't change the gap in r²SCAN on this structure, and so is taken not to change HSE06's."]}, "run_times": {"this_property": ["HSE06 single point with band energies (66 atoms, 12 k-points, bands at 9 k-points): 55 s on 32 vCPUs (Intel Xeon).", "r²SCAN single point, 2 runs (66 atoms): 18 s (18 k-points) and 27 s (60 k-points) on 16 vCPUs (Intel Xeon).", "r²SCAN single point with band energies, 3 runs (66 atoms, 18 k-points): from 43 s (bands at 30 k-points) to 52 s (bands at 83 k-points) on 16 vCPUs (Intel Xeon), summing to 2.4 min.", "r²SCAN+SOC single point with band energies (66 atoms, 18 k-points, with a search for the band edges over many further k-points): 97 s on 16 vCPUs (Intel Xeon).", "Together these used 1.8 vCPU-hours.", "Of these, the runs added for a study of the band edges with spin–orbit coupling (methods run: r²SCAN, r²SCAN+SOC) used 76 vCPU-minutes.", "A calculation may also rest on runs that weren't added for it."]}}